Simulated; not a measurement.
{"formula": "Sc2NiSn2", "space_group": "C2/m", "property": "electric field gradients and quadrupole couplings", "method": {"name": "r²SCAN", "program": "our DFT code", "known_error": "In our tests on 74 crystals, 83 quadrupole couplings of various elements lay typically 10% from the measured ones, and within 25% four times in five, though small ones can be far off."}, "notes": ["The gradients are for atoms at rest. Vzz is the tensor's principal value of largest size. A coupling is the size of eQVzz/h, for the isotope's tabulated quadrupole moment Q (Stone, IAEA, INDC(NDS)-0833, 2021). A site's number counts its element's sites in the structure's order.", "Spin–orbit coupling is left out, which can move the gradients at and beside Sn. In our tests it moved some heavy elements' by next to nothing, and Bi's in Bi₂Se₃ by over half.", "The gradient at Ni is less sure than the known error says. In our repeats of gradients over 0.3 × 10²¹ V/m² that passed our other checks, our DFT code's and VASP's sizes differed by over a quarter at 17 of 48 sites of Ni and 12 of 44 of Ir, against 4% of all others."], "caution": "Some of these results are doubtful; see the notes after them.", "structure": {"cell": {"a": 10.362, "b": 4.235, "c": 10.354, "beta": 116.04}, "sites": [["Sc", "4i", -0.0002, 0, 0.1691], ["Sc", "4i", 0.1784, 0, 0.6207], ["Ni", "4i", 0.2896, 0, 0.1716], ["Sn", "4i", 0.3407, 0, 0.9394], ["Sn", "4i", 0.4614, 0, 0.6188]], "relaxed_in": "r²SCAN", "starting_structure": "a guess, made by putting other elements into a known structure and scaling its cell"}, "values": {"sites": {"Sc1": {"Vzz_1e21_V_per_m2": 1.87, "asymmetry": 0.71, "Vzz_axis": "at 53° to its shortest bond (to Sn)", "isotope": "45Sc", "quadrupole_coupling_size_MHz": 9.94, "highest_NQR_line_MHz": 2.02}, "Sc2": {"Vzz_1e21_V_per_m2": -0.99, "asymmetry": 0.89, "Vzz_axis": "at 55° to its shortest bond (to Ni)", "isotope": "45Sc", "quadrupole_coupling_size_MHz": 5.29, "highest_NQR_line_MHz": 1.04}, "Ni": {"Vzz_1e21_V_per_m2": -2.37, "asymmetry": 0.56, "isotope": "61Ni", "quadrupole_coupling_size_MHz": 9.27, "highest_NQR_line_MHz": 4.87}, "Sn1": {"Vzz_1e21_V_per_m2": 16.7, "asymmetry": 0.14}, "Sn2": {"Vzz_1e21_V_per_m2": 14.4, "asymmetry": 0.09}}}, "ground_state": {"method": "r²SCAN", "program": "our DFT code", "energy_above_hull_meV_per_atom": 43, "magnetic_order": "none"}, "notes_on_the_results": {"notes": ["At Ni, Sn1 and Sn2, a coarser mesh of k-points may change the gradient by up to a quarter, or by 0.04 × 10²¹ V/m² where it is small.", "Where the asymmetry is near 1, Vzz's sign and axis say little."]}, "run_times": {"this_property": ["Our DFT code, r²SCAN single point with electric field gradients, 2 runs (10 atoms): 25 s (960 k-points) and 48 s (2,304 k-points) on 16 vCPUs (AMD EPYC)."]}}